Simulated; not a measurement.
{"formula": "Ti2MoCu", "space_group": "P4/mmm", "property": "orbital make-up of the electronic states", "method": {"name": "r²SCAN, with Löwdin's projections of the states", "program": "our DFT code", "known_error": "In our tests on 61 crystals, our DFT code and VASP agreed within 0.05 eV on a centre and 1 point on a share nine times in ten, but another choice of orbitals often changes a share by 10 to 60% of itself, and typically moves a centre by 0.1 eV, or by 0.3 for an early metal's d and 0.7 for a metal's p."}, "notes": ["Our DFT code projects the states on free atoms' orbitals, made orthogonal by Löwdin's method, and our own script averages over energy, so counts and shares are approximate.", "A shell's centre is the mean energy of the middle 80% of its filled states, over all its element's atoms, and its marks are the means around their 10% and 90% points. Its count includes its share of the bonds, so a formally empty shell has one too.", "Energies are from the Fermi level, and states are counted down to −12 eV, or −17 for Ti 3d and Mo 4d. A shell may have gaps between its marks, so its centre is a mean and needn't be a level. Weight in a distant band can pull a mark far out, and the centre too.", "Densities of states are of both spins, and are converged to about 5%, except beside narrow peaks and in dips. Those at the Fermi level are averaged over about 0.1 eV, so beside a steep edge they take in its tail.", "The rest of the states lies in shells that aren't named, such as most elements' outer s, or in no orbital, as between the atoms. Most metals' empty p shells aren't projected on, so their neighbours' counts and shares take in part of that weight."], "values": {"filled_shells": {"Ti 3d": {"electrons_per_atom": 2.9, "centre_eV": -1.65, "lower_mark_eV": -3.8, "upper_mark_eV": -0.3}, "Mo 4d": {"electrons_per_atom": 5.6, "centre_eV": -1.85, "lower_mark_eV": -3.6, "upper_mark_eV": -0.6}, "Cu 3d": {"electrons_per_atom": 9.6, "centre_eV": -3.46, "lower_mark_eV": -4.0, "upper_mark_eV": -2.4}}, "states_at_the_fermi_level_per_eV_per_atom": 0.91, "mean_states_per_eV_per_atom_in_ranges_from_the_fermi_level": {"−1.5 to 0 eV": 1.07, "−0.3 to 0 eV": 0.93, "0 to 0.3 eV": 0.92, "0 to 1.5 eV": 0.77}, "shares_at_the_fermi_level_percent": {"Ti 3d": 57, "Mo 4d": 18, "Cu 3d": 5, "the rest": 20}, "states_at_the_fermi_level_per_eV_per_atom_of_its_element": {"Ti 3d": 1.05, "Mo 4d": 0.68, "Cu 3d": 0.17}}, "structure": {"cell": {"a": 3.177, "c": 5.97}, "sites": [["Ti", "2g", 0, 0, 0.2443], ["Mo", "1c", 0.5, 0.5, 0], ["Cu", "1d", 0.5, 0.5, 0.5]], "relaxed_in": "r²SCAN", "starting_structure": "a calculated one from the Open Quantum Materials Database"}, "ground_state": {"method": "r²SCAN", "program": "our DFT code", "energy_above_hull_meV_per_atom": 8, "magnetic_order": "none"}, "notes_on_the_results": {"notes": ["Within 1.5 eV of the Fermi level the density of states, per eV and atom and averaged over about 0.1 eV, is highest (1.36) at −1.25 eV. It stays above half of that from −2.53 to +0.72 eV, which reaches beyond those 1.5 eV. Within 1.5 eV of the Fermi level it is lowest (0.37) at +0.95 eV."]}, "run_times": {"this_property": ["Our DFT code, r²SCAN single point with density of states (4 atoms, 726 k-points, 4,851-point k-mesh for the density of states): 19 s on 4 vCPUs (AMD EPYC)."]}}